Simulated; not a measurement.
{"formula": "SrPdGa2Ge", "space_group": "Cmcm", "property": "optical response and colour of a metal", "method": {"name": "r²SCAN", "program": "dft", "known_error": "In our tests on 21 metals, its reflectance near 633 nm missed the measured one by 4 percentage points in the median, but by 19 to 28 in copper, TiN and AuAl₂, and in an earlier test by 38 in VN."}, "notes": ["The spectrum is that of independent particles, without local fields or spin–orbit coupling. The free electrons' damping isn't calculated, but taken as 0.1 eV. The transitions between bands are smeared by 0.1 eV, and their lifetimes, which would smooth peaks and dips, are left out.", "A reflectance is a flat surface's at normal incidence, and the colour is that of its mirror reflection in daylight. They and ε are means over polarisations. The film is free-standing and has that mean ε, and the sunlight is AM1.5G. The sphere is far smaller than the wavelength, and a value for a range is a mean over photon energy.", "The lowest plasmon is taken as the first energy at which ε₁ rises through zero with an ε₂ under 2, or under 5 if that zero is sharp. The strongest peak of energy loss can lie far higher. Over 8 eV ε₁ often grazes zero, so the plasmon can be many eV wide, and another zero could have counted. Its energy hasn't been tested against measurement."], "structure": {"cell": {"a": 6.488, "b": 10.507, "c": 5.919}, "sites": [["Sr", "4c", 0, 0.2365, 0.25], ["Pd", "4c", 0, 0.8967, 0.25], ["Ga", "8e", 0.2721, 0, 0], ["Ge", "4c", 0, 0.6536, 0.25]], "relaxed_in": "r²SCAN", "starting_structure": "a calculated one, made by putting other elements into a structure from the Materials Project or the Crystallography Open Database and relaxing it with the learned potential PET-OMat"}, "values": {"unscreened_plasma_energy_of_free_electrons_eV": 4.51, "least_unscreened_plasma_energy_over_polarisations_eV": 4.42, "polarisation_of_plasmon_and_onset": "none, as they are those of the mean ε", "lowest_plasmon_eV": 13.37, "interband_onset_eV": null, "reflectance_percent": {"450 nm": 50, "550 nm": 50, "633 nm": 52, "650 nm": 53}, "permittivity_at_633_nm": {"ε1": -0.92, "ε2": 16}, "interband_ε2": {"0.5 eV": 24, "0.75 eV": 34, "1 eV": 39, "1.25 eV": 30, "1.5 eV": 23, "2 eV": 16, "3 eV": 12, "5 eV": 6.5}, "plasmonic_quality_−ε1/ε2_at_633_nm": 0.06, "colour_CIELAB": {"L*": 76, "a*": 0, "b*": 1, "C*": 1}, "sunlight_absorbed_by_an_opaque_piece_percent": 43, "daylight_through_a_10_nm_film_percent": 27, "width_of_hyperbolic_range_eV": 0.0, "absorption_of_a_small_sphere_in_water_um2_per_um3": {"400 to 700 nm": 17, "700 to 1350 nm": 5.7}, "mean_interband_ε2_from_800_to_2500_nm": 31}, "ground_state": {"method": "r²SCAN", "program": "dft", "energy_above_hull_meV_per_atom": 0, "magnetic_order": "none"}, "notes_on_the_results": {"notes": ["The free electrons' plasma energy is 4.51 eV (4.5 along a, 4.6 along b and 4.4 along c). The mean ε₁ first rises through zero at 0.81 eV, but with an ε₂ of 40 that is too damped to count as a plasmon. The lowest zero that is sharp, or has little loss, is the plasmon at 13.37 eV.", "Up to 8 eV, the mean ε₂ of the transitions between bands has a local peak of 39 at 1.0 eV. It is already over 1 at 0.3 eV, the lowest energy that is looked at, so no onset is given. A clear window, in which it stays under 1 just above the plasmon, is looked for only where the plasmon lies under 5 eV.", "At 633 nm, by axis, ε is −1.7 + 16i along a, 4.3 + 15i along b and −5.3 + 16i along c. Depending on the polarisation, it reflects 53% along a, 46% along b and 58% along c, a contrast of 12 points.", "The absorption of a small sphere of it in water has no strong, clear peak between 0.5 and 5 eV, but rises to 82 μm² per μm³ by 5 eV. The sphere's plasmon needs ε₁ near −3.5 and a small ε₂.", "From 1.53 eV to 3.45 eV, ε₁ is negative for one polarisation and positive for another, and that is the widest of several such stretches. But to count as hyperbolic it has to be larger in size than ε₂ in both, and no such range is 0.05 eV wide. Within that stretch it comes nearest at 1.96 eV, where ε is −1.7 + 16i along a, 4.3 + 16i along b and −5.3 + 16i along c."]}, "run_times": {"this_property": ["r²SCAN single point with independent-particle optics (10 atoms, 300 k-points, 150-point k-mesh for the optics, 148 bands, k·p interpolation between the k-points): 2.1 min on 4 vCPUs (AMD EPYC)."]}}